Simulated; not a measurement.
{"property": "XPS core-level shifts at a defect", "host": "wurtzite GaN", "formula": "GaN", "space_group": "P6_3mc", "defect": "an interstitial Ru", "symbol": "Ru_i(0)", "charge": 0, "series": ["Core-level shifts of Ru in wurtzite GaN", "Core-level shifts of the host's atoms around an interstitial guest in wurtzite GaN"], "method": "Every value is calculated by DFT, and not measured, in the plane-wave PAW program VASP 6.6.1. The cell has 156 sites, on a lattice from r²SCAN in our DFT code, with one mean-value k-point, a cutoff of 410 eV, a finer grid for the density than usual and the PAW files Ga_d_GW, N and Ru_pv. The start is the lowest state of this charge in an earlier search of many sites, shapes and spins, in r²SCAN and HSE06. Its relaxation is in the meta-GGA r²SCAN, as a closed shell. That state's bonds, charges and core levels are used to choose at most three atoms, within 5.5 Å of the defect. On that structure, r²SCAN, the screened hybrid HSE06 and the GGA PBEsol give each one's binding energy as the difference of two total energies (ΔSCF), without and with a whole core hole. Its electron leaves the cell, the valence electrons relax, and the atoms and the other core electrons are held. The hole has no spin, and there is no spin–orbit coupling. Such an energy holds a constant of the PAW file, so only its shift is given, from a reference in the same supercell. Our own code aligns each cell with the perfect one by its far atoms' core levels, and takes out the potential of a charged defect's images, as Kumagai and Oba's point charges (Phys. Rev. B 89, 195205) in the crystal's calculated static permittivity. Bader charges are from critic2, with the smooth valence density summed in the whole density's basins, so they can differ from all-electron ones. The warm-ups start from neutral atoms' density, which in a charged cell draws a harmless warning from VASP's mixer (BRMIX).", "definitions": "A positive shift is to a higher binding energy. It's that between two peaks of one sample, with one Fermi level, in the limit of few defects. A defect that moves the Fermi level also moves all the peaks together, which isn't counted. A charged defect's own potential is counted, with no screening by free carriers or by a nearby defect of the other sign. The initial-state part is from the Kohn–Sham core level in the ground state, and the screening part is the rest, which is negative where the electrons screen the hole better than at the reference. The final state is the one that an SCF with a closed shell reached, and there are no satellites, widths or intensities. Few atoms lie beside a dilute defect, so a shift doesn't show that its peak could be seen. A small v is a vacancy.", "lab_check": "This method missed its lab check, whose mark was a mean miss of 25%. On 36 shifts of a host's atom with one or two known bonds changed, r²SCAN's mean miss was 0.63 eV, or 56% of the measured shifts' mean size (59% in HSE06 and 52% in PBEsol). Of the 34 that were measured at 0.3 eV or more, it gave 33 the right sign and 1 almost no shift, but it gave the smaller shift of Si–H in silicon the wrong sign. All are lines of O, C, Si, Ge or As, so no metal's line was checked, and none was measured at a lone defect in a bulk crystal. They are of the same bond at a surface, at an interface or in a film, where its strain, screening and charge differ. Our shift was too large in 13 of the 14 where our defect was charged (mostly O–H), and too small in 15 of the 22 where it was neutral. On 6 shifts between two forms of a guest, mostly in heavily doped or implanted samples, r²SCAN's mean miss was 2.55 eV (89%), with every sign right. Most of that miss is from two shifts in SiO₂ between forms of opposite charge, which it made about 2.5 times too large.", "known_error": "In our tests in r²SCAN, a cell about twice as large moved 35 shifts at 16 charged defects by a mean 0.02 eV (1.5% of their mean size) and at most 0.08, and 12 shifts at 6 neutral ones by a mean 0.04 eV (6%) and at most 0.15, at a deep defect in silicon. A cutoff of 600 eV with harder PAW files for the light elements moved 20 shifts by a mean 0.01 eV (0.7%). Like atoms' core levels in the perfect cells differ by up to 0.04 eV, and mostly by under 0.01, so a shift of under 0.1 eV means little. Searching 47 defects again, with three times the random moves, found a state that was over 0.1 eV lower at 5 of their 154 stable charges (3%), all in oxides.", "notes": ["In the search for starts, another spin was too close to this closed shell to tell which is lower."], "lines": [{"line": "Ru 3d", "atom": "Ru1", "which": "the defect's own Ru", "neighbours_in_r²SCAN": "3 N at 1.82 to 2.25 Å and 6 Ga at 2.25 to 2.73 Å", "Bader_charge_in_r²SCAN_e": 0.01, "against": "the line of Ru_Ga(+1) in the same crystal", "shift_eV": {"r²SCAN": -3.1, "HSE06": -3.53, "PBEsol": -2.76}, "agreement_between_methods": "The three methods agree on the sign. They span 0.77 eV, or 25% of their mean size.", "parts_in_r²SCAN_eV": {"initial_state": -2.97, "screening": -0.13}, "alignment_and_images_included_in_r²SCAN_eV": -0.24, "reference_sites_in_r²SCAN": [{"neighbours": "4 N at 1.95 to 1.99 Å", "Bader_charge_e": 1.24}]}, {"line": "N 1s", "atom": "N2", "which": "the N whose bonds the defect changes most, or one of several such, which is on or near a site of its own, 1.8 Å from the nearest part of the defect", "neighbours_in_r²SCAN": "1 Ru at 1.82 Å and 2 Ga at 1.85 to 1.92 Å", "Bader_charge_in_r²SCAN_e": -1.29, "against": "the line of N in the perfect crystal", "note": "With the hole the far atoms feel only part of the charge that they do of a hole in the perfect crystal (71% in PBEsol). So some charge may have fallen towards that hole, or another final state may lie close by, and this shift is less sure.", "shift_eV": {"r²SCAN": -0.71, "HSE06": -0.73, "PBEsol": -0.61}, "agreement_between_methods": "The three methods agree on the sign. They span 0.12 eV, or 18% of their mean size.", "parts_in_r²SCAN_eV": {"initial_state": -0.17, "screening": -0.54}, "alignment_and_images_included_in_r²SCAN_eV": 0.13, "reference_sites_in_r²SCAN": [{"neighbours": "4 Ga at 1.95 Å", "Bader_charge_e": -1.61}]}, {"line": "Ga 2p", "atom": "Ga4", "which": "the Ga whose bonds the defect changes most, or one of several such, which is on or near a site of its own, 2.2 Å from the nearest part of the defect", "neighbours_in_r²SCAN": "3 N at 1.89 to 2.16 Å and 1 Ru at 2.25 Å", "Bader_charge_in_r²SCAN_e": 1.34, "against": "the line of Ga in the perfect crystal", "shift_eV": {"r²SCAN": -0.19, "HSE06": -0.16, "PBEsol": -0.18}, "agreement_between_methods": "The three methods agree on the sign. They span 0.03 eV, or 17% of their mean size.", "parts_in_r²SCAN_eV": {"initial_state": 0.19, "screening": -0.38}, "alignment_and_images_included_in_r²SCAN_eV": 0.13, "reference_sites_in_r²SCAN": [{"neighbours": "4 N at 1.95 Å", "Bader_charge_e": 1.61}]}], "structure_in_r²SCAN": {"shape": "One Ru lies between the sites, with 3 N at 1.82 to 2.25 Å and 6 Ga at 2.25 to 2.73 Å. Of the host's other atoms, these have drawn apart: Ga–N from 1.95 to 2.71 Å and N–Ga from 1.95 to 2.68 Å.", "largest_force_eV_per_Å": 0.02, "triplet_above_the_closed_shell_at_this_structure_and_k_point_eV": 0.43, "nearest_and_most_shifted_atoms": {"columns": "atom, x, y and z (Å from the defect's middle), Bader charge (e), and initial-state shift (eV; Ga 2p, N 1s and Ru 3d) from its own site in the perfect crystal, or for one of the defect's own atoms from its reference", "rows": ["Ru1 0.000 0.000 0.000 +0.01 -2.97", "N2 1.581 0.895 -0.118 -1.29 -0.17", "N3 -0.547 -2.166 0.223 -1.59 +0.16", "Ga4 1.281 -1.455 1.138 +1.34 +0.19", "Ga5 -0.628 1.835 1.138 +1.34 +0.18", "N6 -2.153 0.620 0.228 -1.59 +0.17", "Ga7 1.256 0.722 -2.000 +1.60 -0.21", "Ga8 -2.109 -1.213 0.976 +1.60 +0.09", "Ga9 -1.998 0.645 -1.736 +1.60 -0.07", "Ga10 -0.444 -2.052 -1.740 +1.60 -0.08", "N11 -0.437 1.631 -2.430 -1.60 -0.13", "N12 1.194 -1.196 -2.430 -1.60 -0.13", "N13 -2.058 -1.186 -2.396 -1.61 -0.16", "Ga14 2.900 1.665 0.917 +1.61 -0.23", "N15 -0.475 1.655 3.019 -1.60 +0.09", "N16 1.199 -1.239 3.018 -1.60 +0.09", "Ga17 1.153 0.666 3.474 +1.63 +0.17", "N18 2.868 1.654 -2.474 -1.61 -0.24"]}, "references": {"Ru_Ga(+1)": "One Ru lies on a 4-fold site of Ga, with 4 N at 1.95 to 1.99 Å."}, "primitive_cell_Å": ["3.1839 0.0000 0.0000", "-1.5920 2.7574 0.0000", "0.0000 0.0000 5.1846"], "supercell_matrix": [[3, -1, 1], [-2, -3, 2], [1, -2, -2]], "nearest_image_Å": 12.6}, "run_times": ["r²SCAN relaxation in VASP, with core levels and a triplet's single point, 2 runs (156 to 157 atoms): 1,014 to 1,739 s each on 16 vCPUs (AMD EPYC, Intel Xeon).", "r²SCAN relaxation of the perfect cell in VASP, with core levels (156 atoms): 701 s on 16 vCPUs (AMD EPYC).", "r²SCAN single point in VASP, and its Bader charges in critic2, 3 runs (156 to 157 atoms): 605 to 808 s each on 16 vCPUs (AMD EPYC).", "r²SCAN single points without a core hole and with each, in VASP, from a semilocal warm-up, 4 runs (156 to 157 atoms): 970 to 1,780 s each on 16 vCPUs (AMD EPYC).", "HSE06 single point without a core hole, in VASP, from a semilocal warm-up, 3 runs (156 to 157 atoms): 3,015 to 4,060 s each on 16 vCPUs (AMD EPYC).", "HSE06 single point with a core hole, in VASP, from a semilocal warm-up, 6 runs (156 to 157 atoms): 1,786 to 3,106 s each on 16 vCPUs (AMD EPYC, Intel Xeon).", "PBEsol single points without a core hole and with each, in VASP, from a semilocal warm-up, 4 runs (156 to 157 atoms): 486 to 1,086 s each on 16 vCPUs (AMD EPYC).", "PBEsol single point without a core hole, in VASP, from a semilocal warm-up (156 atoms): 181 s on 16 vCPUs (Intel Xeon)."]}